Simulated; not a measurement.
{"formula": "PtGe", "space_group": "Pnma", "property": "surface energy and work function", "of": {"face": "(0 1 1)", "termination": "Ge, with Pt at 0.89 Å beneath it as cut"}, "method": {"name": "r²SCAN on a slab", "program": "dft", "known_error": "In our r²SCAN tests, work functions were 0.2 eV too low on average and up to 0.7 (37 faces of 16 crystals), and five elements' mean surface energies within 21% of measurement; compounds' are untested."}, "notes": ["The surface stress is rough: in our test on one face of a metal, it went from 0.8 to 1.9 N/m with the mesh and the thickness.", "The cut breaks 19.4 Pt–Ge (2.53 to 2.68 Å) and 4.8 Pt–Pt (3.01 Å) bonds per nm², for the two new faces together.", "The slab is bare and stoichiometric. A learned potential (PET-OMat) chose its cut and starting positions, from which r²SCAN relaxed it. A reconstruction may have been missed, and no other thickness was tried.", "The values leave out spin–orbit coupling."], "structure": {"cell": {"a": 5.768, "b": 3.715, "c": 6.128}, "sites": [["Pt", "4c", 0.0031, 0.25, 0.1933], ["Ge", "4c", 0.3133, 0.25, 0.9128]], "relaxed_in": "r²SCAN", "starting_structure": "a measured one from the Crystallography Open Database", "slab": {"atoms": 32, "thickness_A": 12.7, "surface_cell": {"a": 5.77, "b": 7.17, "gamma": 90.0}}}, "values": {"surface_energy_J_per_m2": 0.95, "work_function_eV": 4.8, "tensile_surface_stress_averaged_over_directions_N_per_m": 1.1, "outer_atoms_move_out_from_slab_middle_A": {"Ge": -0.03}}, "ground_state": {"method": "r²SCAN", "program": "dft", "energy_above_hull_meV_per_atom": 0, "magnetic_order": "none"}, "run_times": {"this_property": ["The learned potential PET-OMat, screening and relaxations of candidate slabs, 3 runs (at most 112 atoms): from 38 s (1 face) to 3.0 min (14 faces) on 16 vCPUs, summing to 5.0 min.", "r²SCAN relaxation in a fixed cell, 3 runs (cell with vacuum): from 2.4 min (24 atoms, 50 k-points, 4 steps) to 23 min (48 atoms, 35 k-points, 6 steps) on 16 vCPUs (Intel Xeon), summing to 30 min.", "r²SCAN single point, 6 runs: from 28 s (8 atoms, 1,680 k-points) to 5.5 min (48 atoms, 80 k-points, cell with vacuum) on 16 vCPUs, summing to 10 min.", "Together these used 12 vCPU-hours.", "These runs were for 3 cuts of its faces together."]}}